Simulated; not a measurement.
{"property": "core-level binding energies and their shifts (XPS)", "surface": "hydroxylated hexagonal La₂O₃(0001), with 10.0 OH per nm²", "species": "What this step leaves on the surface.", "step": "Co-reactant's ligand exchange, on hydroxylated hexagonal La₂O₃(0001), with 10.0 OH per nm²: first HfCp(NMe₂)₃ binds at O–H and loses NMe₂ as HNMe₂; and in this step H₂O replaces the grafted group's NMe₂ with OH, releasing HNMe₂", "equation": "O–Hf(C₅H₅)(NMe₂)₂* + H₂O → O–Hf(C₅H₅)(NMe₂)(OH)* + HNMe₂", "notation": "A star marks what is bound to the surface. The atoms before a grafted atom count the surface's hydrogens that its ligands have taken, and it may be bonded to more. Cp is cyclopentadienyl and NMe₂ is dimethylamido.", "molecules": ["HfCp(NMe₂)₃, (cyclopentadienyl)tris(dimethylamido)hafnium", "H₂O, water", "HNMe₂, dimethylamine"], "structure_from": "r²SCAN+rVV10 in our DFT code relaxed it, after a search with a learned potential. In that functional the step's energy is -1.34 eV, where a negative one is downhill. That doesn't show that the step occurs, and the product may have lower forms.", "series": ["Core levels after a step on several surfaces: first HfCp(NMe₂)₃ binds at X–H and loses NMe₂ as HNMe₂; and in this step H₂O replaces the grafted group's NMe₂ with OH, releasing HNMe₂, changing the surface", "Core levels after a step on hydroxylated hexagonal La₂O₃(0001), with 10.0 OH per nm²: first M(C₅H₅)(NMe₂)₃ binds at O–H and loses NMe₂ as HNMe₂; and in this step H₂O replaces the grafted group's NMe₂ with OH, releasing HNMe₂, changing the central atom M", "Core levels after a step on hydroxylated hexagonal La₂O₃(0001), with 10.0 OH per nm²: first a precursor of Hf binds at O–H and loses NMe₂ as HNMe₂; and in this step H₂O replaces the grafted group's NMe₂ with OH, releasing HNMe₂, changing the rest of the precursor"], "slab": "The slab was cut from the bulk crystal, with 2 layers of five planes, of which the lowest is held. Water was split on it, at places that were sought with the learned potential PET-MAD and ranked in r²SCAN+rVV10. Its top layer is an oxyhydroxide, with one OH in twelve buried. Its back is bare and relaxed. Here its cell has 61 O, 36 La, 23 H, Hf, 7 C and N in all, on 1.20 nm², which makes 0.83 of the added species per nm². The ending has many forms. This is the lowest that a search found in this cell, and an adsorbate may bring about a lower one. The clean face is metastable, as a rearranged form of a slab of 108 atoms lies about 0.2 eV lower in r²SCAN+rVV10.", "definition": "A binding energy is the energy that takes one electron out of that atom's core shell, with the other electrons relaxed and the nuclei held, as in the main line of an X-ray photoelectron spectrum (XPS). It counts from the clean face's vacuum level, with the substrate's own lines held where they are on the clean face, as spectra are aligned in practice. A measured spectrum counts from the sample's Fermi level, and so lies several eV lower, so it's the distances between the lines here, the substrate's included, that compare with one. A shift is this line less the other, so that a positive one is a higher binding energy. Its initial-state part is the change in the depth of the shell's Kohn–Sham level without a hole, and its final-state part is the rest, which is negative where the hole is better screened. Satellites, multiplets and vibrations are left out.", "method": "Plane-wave PAW DFT in VASP 6.6.1, in r²SCAN, HSE06 and PBEsol, all on that one structure, with a cutoff of 450 eV, real-space projectors, Gaussian smearing of 0.05 eV, the Γ point, and the Coulomb kernel cut off across the vacuum. The PAW files are O, La, H, Hf_sv_GW, C and N_GW. Each energy is the difference of two self-consistent total energies, with and without the hole (ΔSCF). The hole is spherical and has no spin, and the rest of the core is frozen. The runs have no spin. The electron leaves the slab. Our own classical correction turns the thin slab, with a hole in every cell, into a thick solid with one hole. It treats the hole as a charge in a layered dielectric (after Komsa and Pasquarello, Phys. Rev. Lett. 110, 095505, 2013), whose permittivity is the slab's own answer to a field in r²SCAN. With a hole the bands' fillings are held, with few or no empty bands, so VASP's warnings of too few bands and of their order are expected. The energy is minimised until a step gains under 3 meV, or for at most 16 steps (twice, if those still gain over 30), in PBEsol from the ground state's orbitals, and then in each other functional from the last one's. That aims at the state which grows out of the ground state, though where the hole pulls an empty level down, electrons can drift into it. Charges are Bader's, from critic2, and count the hole's own. They're only a rough guide to a shift, since a hole makes its atom's basin swell, and the border between two atoms of one element moves easily. So a species' gain of Bader electrons overstates what the hole draws from the slab, most of all where its atom is bonded to the surface. A bond here is a distance within about 0.4 Å of the sum of two covalent radii.", "scale": "The calculation gives only differences, so each functional is made to match one measured line of each element, which no shift depends on: Hf 4f7/2 at 14.2 eV from the Fermi level in hafnium (as given by the X-Ray Data Booklet), with HSE06 made to match r²SCAN on HfCl4 gas instead; O 1s at 539.9 eV in H2O gas (as given by Ozaki et al., 2016); N 1s at 405.52 eV in NH3 gas (as given by Jana and Herbert, 2023); C 1s at 290.84 eV in CH4 gas (as given by Wang and Chong, 2025). ", "known_errors": "Our lab check was on OH, water and small molecules on oxides, half of them on TiO₂. r²SCAN missed 14 measured shifts between two lines of one element in one sample by 0.30 eV on average, or 11% of their mean size (HSE06 by 0.31 eV and PBEsol by 0.29 eV), and by 1.1 at most, and had the right sign in 14 of the 14 of 0.2 eV or more. It missed 4 distances between lines of unlike elements by 0.34 eV on average, or 0.16% (HSE06 by 0.26 eV and PBEsol by 0.53 eV), and by 0.5 at most. That met our own marks. It had no case like this one, with such a species on this sort of substrate, so these values' errors may be larger. A transition metal's own line in a compound is less sure: r²SCAN missed 6 measured shifts of Ti, Cr, Fe and Co between gases by 0.45 eV on average, or 18% (HSE06 by 0.30 eV). The scale of Hf is set in a metallic crystal, and carries over to other materials less well. On such scales r²SCAN's binding energies of gases were off from measurements by -0.1 to +0.1 eV for Sn, -1.2 to -0.3 eV for Ti, -1.1 to -0.3 eV for Cr, +0.3 to +0.4 eV for Fe and +0.2 to +0.9 eV for Co (at most 0.3%), and no other element was tested. A distance between such a line and another element's has that error too, and shifts between like compounds should be surer. On the molecules by which we chose the PAW files, r²SCAN's shifts differed on average from those of all-electron PySCF, whose whole core relaxes, by 0.04 eV for Hf (2%; 3 molecules; 0.25 eV in the final-state part alone), 0.03 eV for O (2%; 8 molecules; 0.05 eV in the final-state part alone), 0.04 eV for N (1%; 8 molecules; 0.02 eV in the final-state part alone) and 0.05 eV for C (1%; 10 molecules; 0.03 eV in the final-state part alone). In tests on a few insulators and semiconductors, a line moved by 0.03 eV on average and 0.16 at most with the holes twice as far apart, at the same coverage (21 holes, in PBEsol); by 0.03 eV on average and 0.10 at most with a thicker slab (9 holes, in PBEsol); by 0.01 eV on average and 0.08 at most with a finer k-mesh (15 holes, in PBEsol); by 0.03 eV on average and 0.13 at most with a cutoff of 600 eV and exact projectors (9 holes, in r²SCAN). Between our thin slabs of one compound, the distance of the substrate's own lines from each other varies by up to about 0.4 eV (0.7 in SrTiO₃). No shift of a surface species from a free molecule was checked against measurements, and such a one also has the error of the face's vacuum level. The lines are for this coverage, and include the field of the species in the other cells. In three PBEsol tests outside metals, a quarter of the coverage moved a line by 0.14 to 0.37 eV, or 14 to 27% of the species' change to the vacuum level. A line also depends on its structure: bonds 0.02 Å shorter moved one molecule's Hf 4f by 0.22 eV.", "doubts_on_the_structure": ["Each line's atom is described by its bonds in the structure that was used."], "not_calculated": "La's line, which charge transfer splits in two.", "substrate": {"about": "Its own lines are of a hole on one atom near the clean slab's middle, which is only 6 Å under its outermost atoms, moved by their initial-state shifts to the mean of that element's atoms there.", "doubt": "The energy of the hole in O was slow to settle, so such a line, and the shifts from it, are less sure.", "binding_energy_eV": {"O 1s": {"r²SCAN": 532.08, "HSE06": 532.0, "PBEsol": 532.34}}, "standard_deviation_of_those_atoms'_levels_in_r²SCAN_eV": {"O": 0.11}, "electronic_permittivity_in_the_slab's_middle_in_r²SCAN": 4.2, "change_of_the_vacuum_level_from_the_clean_face's_in_r²SCAN_eV": 0.53}, "lines": [{"line": "Hf 4f7/2", "atom": "Hf1", "which_is": "Hf in C7H12HfNO, bonded to O, N and 5 C, and to 3 O of the surface", "atoms_like_it_with_itself": 1, "bond_lengths_ang": {"O": [2.12], "N": [2.22], "C": [2.61, 2.62, 2.65, 2.66, 2.68], "surface O": [2.01, 2.14, 2.29]}, "height_over_the_clean_face's_outermost_heavy_atom_ang": 1.0, "doubt": "Its energy was slow to settle, as La₂O₃'s is without a hole too, and so is a little less sure.", "binding_energy_eV": {"r²SCAN": 19.74, "HSE06": 19.71, "PBEsol": 19.42}, "shifts": [{"from": "free HfCp(NMe2)3's Hf bonded to 3 N and 5 C", "eV": {"r²SCAN": -0.71, "HSE06": -0.68, "PBEsol": -0.75}, "initial-state_part_in_r²SCAN_eV": 0.05, "final-state_part_in_r²SCAN_eV": -0.76}], "in_r²SCAN": {"bader_charge_without_and_with_the_hole_e": [2.51, 2.54], "species'_gain_of_bader_electrons_with_the_hole": 0.4, "correction_for_the_hole's_images_already_included_eV": 3.3}}, {"line": "O 1s", "atom": "O2", "which_is": "O in C7H12HfNO, bonded to H and Hf, and to La of the surface", "atoms_like_it_with_itself": 1, "bond_lengths_ang": {"H": [0.96], "Hf": [2.12], "surface La": [2.73]}, "hydrogen_bonds": ["accepted from O, 1.99 Å from the H"], "height_over_the_clean_face's_outermost_heavy_atom_ang": 0.8, "doubt": "Its energy was slow to settle, as La₂O₃'s is without a hole too, and so is a little less sure.", "binding_energy_eV": {"r²SCAN": 535.05, "HSE06": 534.99, "PBEsol": 535.05}, "shifts": [{"from": "the substrate's own line", "eV": {"r²SCAN": 2.97, "HSE06": 2.99, "PBEsol": 2.71}, "initial-state_part_in_r²SCAN_eV": 1.53, "final-state_part_in_r²SCAN_eV": 1.44}, {"from": "free H2O's O bonded to 2 H", "eV": {"r²SCAN": -4.85, "HSE06": -4.91, "PBEsol": -4.85}, "initial-state_part_in_r²SCAN_eV": -1.58, "final-state_part_in_r²SCAN_eV": -3.27}], "in_r²SCAN": {"bader_charge_without_and_with_the_hole_e": [-1.31, -0.81], "species'_gain_of_bader_electrons_with_the_hole": 0.19, "correction_for_the_hole's_images_already_included_eV": 3.26}}, {"line": "N 1s", "atom": "N3", "which_is": "N in C7H12HfNO, bonded to 2 C and Hf, and to La of the surface", "atoms_like_it_with_itself": 1, "bond_lengths_ang": {"C": [1.45, 1.45], "Hf": [2.22], "surface La": [2.81]}, "height_over_the_clean_face's_outermost_heavy_atom_ang": 1.2, "doubt": "Its energy was slow to settle, as La₂O₃'s is without a hole too, and so is a little less sure.", "binding_energy_eV": {"r²SCAN": 401.25, "HSE06": 401.34, "PBEsol": 401.41}, "shifts": [{"from": "free HfCp(NMe2)3's N bonded to 2 C and Hf (the mean of 3 such atoms, at 402.88 eV in r²SCAN, which lie from 402.71 to 402.98)", "eV": {"r²SCAN": -1.63, "HSE06": -1.53, "PBEsol": -1.67}, "initial-state_part_in_r²SCAN_eV": -0.75, "final-state_part_in_r²SCAN_eV": -0.88}], "in_r²SCAN": {"bader_charge_without_and_with_the_hole_e": [-1.27, -1.2], "species'_gain_of_bader_electrons_with_the_hole": 0.19, "correction_for_the_hole's_images_already_included_eV": 3.3}}, {"line": "C 1s", "atom": "C4", "which_is": "C in C7H12HfNO, bonded to 3 H and N", "atoms_like_it_with_itself": 2, "bond_lengths_ang": {"H": [1.09, 1.1, 1.1], "N": [1.45]}, "height_over_the_clean_face's_outermost_heavy_atom_ang": 2.0, "doubt": "Its energy was slow to settle, as La₂O₃'s is without a hole too, and so is a little less sure.", "binding_energy_eV": {"r²SCAN": 289.26, "HSE06": 289.29, "PBEsol": 289.19}, "shifts": [{"from": "free HfCp(NMe2)3's C bonded to 3 H and N", "eV": {"r²SCAN": -1.5, "HSE06": -1.47, "PBEsol": -1.54}, "initial-state_part_in_r²SCAN_eV": -0.53, "final-state_part_in_r²SCAN_eV": -0.97}], "in_r²SCAN": {"bader_charge_without_and_with_the_hole_e": [0.37, -0.76], "species'_gain_of_bader_electrons_with_the_hole": 0.15, "correction_for_the_hole's_images_already_included_eV": 3.37}}, {"line": "C 1s", "atom": "C5", "which_is": "C in C7H12HfNO, bonded to H, 2 C and Hf", "atoms_like_it_with_itself": 5, "bond_lengths_ang": {"H": [1.08], "C": [1.41, 1.41], "Hf": [2.61]}, "height_over_the_clean_face's_outermost_heavy_atom_ang": 2.7, "doubt": "Its energy was slow to settle, as La₂O₃'s is without a hole too, and so is a little less sure.", "binding_energy_eV": {"r²SCAN": 288.39, "HSE06": 288.47, "PBEsol": 288.42}, "shifts": [{"from": "free HfCp(NMe2)3's C bonded to H, 2 C and Hf", "eV": {"r²SCAN": -1.54, "HSE06": -1.56, "PBEsol": -1.56}, "initial-state_part_in_r²SCAN_eV": -0.73, "final-state_part_in_r²SCAN_eV": -0.81}], "in_r²SCAN": {"bader_charge_without_and_with_the_hole_e": [-0.24, -1.27], "species'_gain_of_bader_electrons_with_the_hole": 0.17, "range_of_the_like_atoms'_initial-state_shifts_from_this_one_eV": [-0.08, 0.03], "correction_for_the_hole's_images_already_included_eV": 3.49}}, {"line": "O 1s", "atom": "O6", "which_is": "surface O bonded to H and La, and to Hf of the species", "atoms_like_it_with_itself": 1, "bond_lengths_ang": {"H": [0.97], "La": [2.52], "species Hf": [2.14]}, "hydrogen_bonds": ["donated to O, 1.96 Å from the H"], "height_over_the_clean_face's_outermost_heavy_atom_ang": 0.2, "doubt": "Its energy was slow to settle, as La₂O₃'s is without a hole too, and so is a little less sure.", "binding_energy_eV": {"r²SCAN": 534.48, "HSE06": 534.42, "PBEsol": 534.47}, "shifts": [{"from": "the substrate's own line", "eV": {"r²SCAN": 2.4, "HSE06": 2.42, "PBEsol": 2.13}, "initial-state_part_in_r²SCAN_eV": 1.24, "final-state_part_in_r²SCAN_eV": 1.16}], "in_r²SCAN": {"bader_charge_without_and_with_the_hole_e": [-1.36, -0.85], "correction_for_the_hole's_images_already_included_eV": 3.17}}, {"line": "O 1s", "atom": "O7", "which_is": "surface O bonded to H and 2 La, and to Hf of the species", "atoms_like_it_with_itself": 1, "bond_lengths_ang": {"H": [0.97], "La": [2.56, 2.63], "species Hf": [2.29]}, "height_over_the_clean_face's_outermost_heavy_atom_ang": -0.1, "doubt": "Its energy was slow to settle, as La₂O₃'s is without a hole too, and so is a little less sure.", "binding_energy_eV": {"r²SCAN": 534.88, "HSE06": 534.85, "PBEsol": 534.83}, "shifts": [{"from": "the substrate's own line", "eV": {"r²SCAN": 2.8, "HSE06": 2.84, "PBEsol": 2.49}, "initial-state_part_in_r²SCAN_eV": 1.58, "final-state_part_in_r²SCAN_eV": 1.22}], "in_r²SCAN": {"bader_charge_without_and_with_the_hole_e": [-1.36, -0.86], "correction_for_the_hole's_images_already_included_eV": 3.15}}, {"line": "O 1s", "atom": "O8", "which_is": "surface O bonded to 3 La, and to Hf of the species", "atoms_like_it_with_itself": 1, "bond_lengths_ang": {"La": [2.44, 2.44, 2.53], "species Hf": [2.01]}, "height_over_the_clean_face's_outermost_heavy_atom_ang": -1.0, "doubt": "Its energy was slow to settle, as La₂O₃'s is without a hole too, and so is a little less sure.", "binding_energy_eV": {"r²SCAN": 532.62, "HSE06": 532.58, "PBEsol": 532.82}, "shifts": [{"from": "the substrate's own line", "eV": {"r²SCAN": 0.54, "HSE06": 0.58, "PBEsol": 0.48}, "initial-state_part_in_r²SCAN_eV": 0.23, "final-state_part_in_r²SCAN_eV": 0.31}], "in_r²SCAN": {"bader_charge_without_and_with_the_hole_e": [-1.31, -0.81], "correction_for_the_hole's_images_already_included_eV": 3.11}}], "agreement_of_the_functionals": {"shifts_whose_sign_they_agree_on": 9, "shifts_whose_sign_they_disagree_on": 0, "their_mean_span": "0.15 eV, or 7% of the shifts' mean size"}, "clean_face's_top_atoms'_binding_energies_in_r²SCAN_eV": ["O bonded to H and 2 La, 0.0 Å deep: 534.17", "O bonded to H and 3 La, 0.3 Å deep: 534.66", "O bonded to 4 La, 2.4 Å deep: 532.16", "O bonded to 6 La, 3.3 Å deep: 531.82", "O bonded to 5 La, 3.2 Å deep: 531.90"], "structure": {"about": "In Å, with z along the outward normal. The atoms with lines are numbered, and the rest of the species and the slab's nearest atoms follow.", "cell_ang": [[11.786, 0.0, 0.0], [-5.893, 10.207, 0.0], [0.0, 0.0, 26.0]], "atoms": ["Hf1 0.00 0.00 0.00", "O2 2.04 -0.54 -0.11", "N3 0.36 2.17 0.23", "C4 -0.55 2.95 1.05", "C5 -1.49 -1.28 1.72", "O6 -1.89 0.62 -0.80", "O7 -0.42 -1.99 -1.04", "O8 0.43 0.37 -1.93", "C -0.22 -1.87 1.87", "C 0.64 -0.91 2.44", "C -0.10 0.28 2.64", "C -1.42 0.05 2.20", "H -2.37 -1.77 1.33", "H 0.06 -2.87 1.59", "H 1.68 -1.05 2.70", "H 0.29 1.19 3.07", "H -2.23 0.76 2.23", "C 1.72 2.61 0.48", "H 2.06 2.41 1.52", "H 2.42 2.08 -0.18", "H 1.84 3.69 0.31", "H -1.58 2.60 0.90", "H -0.51 4.02 0.82", "H -0.35 2.88 2.13", "H 2.34 -1.02 0.67", "H -2.78 0.61 -0.42", "H -1.08 -2.50 -0.54", "H 0.23 5.31 -0.27", "H 3.65 0.37 -0.85", "H -1.91 3.74 -0.79", "H -3.60 -1.56 -0.42", "H 4.01 -1.98 -0.42", "La 2.30 -0.94 -2.79", "La 0.18 2.72 -2.52", "O 0.31 5.14 -1.21", "La -1.62 -0.72 -2.91", "La -0.04 -4.02 -2.67", "O 4.10 0.65 -1.67", "H -1.82 -5.12 -0.14", "O -4.64 0.98 -0.93", "O -2.06 3.76 -1.74", "O -3.75 -1.97 -1.27", "O 4.31 -2.20 -1.30", "O -2.03 -2.92 -3.50", "O 0.41 -1.65 -4.26", "O -1.79 -4.94 -1.08", "O 2.31 1.06 -4.34", "O -1.47 1.67 -4.05", "La -3.68 2.27 -2.80"]}, "run_times": ["the ground state of a slab in VASP, in PBEsol and then r²SCAN and then HSE06, with its answer to a field (129 atoms): 5,809 s on 16 vCPUs (Intel Xeon).", "a core hole of a slab in VASP, in PBEsol and then r²SCAN and then HSE06, 8 runs (129 atoms): 1,992 to 3,744 s each on 16 vCPUs (AMD EPYC, Intel Xeon)."]}